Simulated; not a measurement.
{"formula": "Bi4Sb2S9", "space_group": "C2/c", "property": "surface energy and band edges", "of": {"face": "(1 1 -2)", "termination": "3 S, with 3 S at 0.20 Å and Bi4Sb2 at 0.48 Å beneath it as cut"}, "method": {"name": "r²SCAN+rVV10 on a slab, with HSE06 for the band edges that are marked so", "program": "dft", "known_error": "In our tests on ten faces, ionisation energies were on average 0.4 eV off in HSE06 and 0.8 in r²SCAN, and up to 1.1 and 1.7 too low (MgO), and seven faces' affinities 0.3 and 0.4 eV off on average, and up to 0.9 and 1.2; the surface energy is untested."}, "notes": ["The cut breaks 2.5 Bi–S (2.91 to 2.97 Å) and 1.3 Sb–S (3.02 Å) bonds per nm², besides 2.5 Bi–S (3.13 Å) and 1.3 Sb–S (3.05 Å) contacts, for the two new faces together.", "The slab is bare and stoichiometric. A learned potential (PET-OMat) chose its cut and starting positions, from which r²SCAN+rVV10 relaxed it, with its middle held. A reconstruction may have been missed.", "The remaining notes are on the crystal's structure and ground state.", "Without spin–orbit coupling, the gap in r²SCAN+rVV10 of a compound of Pb, Bi or Po can be far wider than the real one, as it is in PbTe and Bi₂Te₃.", "With spin–orbit coupling a gap in r²SCAN+rVV10 is usually too narrow, so it needn't be nearer the real one than the gap without."], "caution": "The crystal's structure or ground state is in some doubt; see the notes after the results.", "values": {"surface_energy_J_per_m2": 0.24, "ionisation_energy_eV": 5.32, "electron_affinity_eV": 3.83, "ionisation_energy_hse06_eV": 5.58, "electron_affinity_hse06_eV": 3.66, "gap_at_face_eV": 1.49, "tensile_surface_stress_averaged_over_directions_N_per_m": 0.1, "outer_atoms_move_out_from_slab_middle_A": {"S": 0.01}}, "structure": {"cell": {"a": 11.401, "b": 7.698, "c": 18.958, "beta": 88.01}, "sites": [["Bi", "8f", 0.166, 0.0097, 0.4803], ["Bi", "8f", 0.163, 0.0125, 0.6793], ["Sb", "8f", 0.0095, 0.5002, 0.8457], ["S", "4e", 0, 0.7368, 0.25], ["S", "8f", 0.0174, 0.1599, 0.0731], ["S", "8f", 0.1506, 0.3332, 0.2657], ["S", "8f", 0.1582, 0.2522, 0.5791], ["S", "8f", 0.1767, 0.3496, 0.9035]], "relaxed_in": "r²SCAN+rVV10", "starting_structure": "a calculated one from the Alexandria database", "slab": {"atoms": 120, "thickness_A": 21.0, "surface_cell": {"a": 6.88, "b": 23.08, "gamma": 93.0}}}, "ground_state": {"method": "r²SCAN+rVV10", "program": "dft", "energy_above_hull_meV_per_atom": 75, "magnetic_order": "none"}, "notes_on_the_results": {"notes": ["The values leave out spin–orbit coupling, which takes the crystal's gap from 1.49 to 1.21 eV, and can move both band edges.", "The remaining notes are on the crystal's structure and ground state.", "The ground state's band edges weren't searched for again with spin–orbit coupling, so its gap with that may be too wide."]}, "run_times": {"this_property": ["The learned potential PET-OMat, first guess at the structure, which DFT may not use (30 atoms): 8 s on 4 vCPUs (Intel Xeon).", "The learned potential PET-OMat, screening and relaxations of candidate slabs, 4 runs: from 2.3 min (at most 128 atoms, 1 face) to 11 min (at most 128 atoms, 14 faces) on 16 vCPUs (AMD EPYC), summing to 19 min.", "r²SCAN+rVV10 relaxation in a fixed cell (90 atoms, 3 k-points, cell with vacuum, 7 steps): 6 s on one H100 GPU.", "r²SCAN+rVV10 relaxation in a fixed cell, 4 runs (3 k-points, cell with vacuum): from 40 s (60 atoms, 10 steps) to 2.2 min (120 atoms, 5 steps) on 16 vCPUs, summing to 5.4 min.", "r²SCAN+rVV10 single point, 11 runs: from 11 s (60 atoms, 3 k-points, cell with vacuum) to 7.4 min (90 atoms, 24 k-points, cell with vacuum) on 16 vCPUs, summing to 21 min.", "r²SCAN+rVV10 single point, 4 runs: from 16 s (30 atoms, 15 k-points) to 2.1 min (60 atoms, 6 k-points, cell with vacuum) on 4 vCPUs, summing to 3.5 min.", "r²SCAN+rVV10 single point with band energies, 3 runs: from 15 s (30 atoms, 30 k-points, bands at 1 k-point) to 3.9 min (120 atoms, 3 k-points, bands at 11 k-points, cell with vacuum) on 16 vCPUs (Intel Xeon), summing to 7.5 min.", "r²SCAN+rVV10 single point with band energies (30 atoms, 9 k-points, bands at 1 k-point): 45 s on 4 vCPUs (Intel Xeon).", "HSE06 single point with band energies (30 atoms, 16 k-points, bands at 6 k-points): 63 s on 32 vCPUs (AMD EPYC).", "HSE06 single point, 2 runs (2 k-points, cell with vacuum): 78 s (60 atoms) and 8.5 min (90 atoms) on 16 vCPUs.", "Together these used 18 vCPU-hours and 6 s of an H100.", "These runs were for 5 cuts of its faces together."]}}